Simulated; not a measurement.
{"formula": "Sc2MgZn3", "space_group": "P-3m1", "property": "Bader charges", "method": {"name": "r²SCAN, with Bader's analysis of the density", "program": "our DFT code", "known_error": "In our tests on over 100 crystals, our DFT code's and VASP's mean charges of an element differed by 0.01 e in the median, and by about 0.3 e at most, in perchlorates, where our DFT code's match a calculation with all the electrons."}, "notes": ["Sites are numbered by element in the order of the structure's list, and are given only where an element's atoms differ by 0.05 e or more.", "A Bader charge is not an oxidation state: in a salt it's usually smaller, and in an alloy it also counts how the atoms share the space.", "Our own script averages the atoms' charges, and gives any maximum of the density on a bond between two like atoms of a non-metal or metalloid to those atoms.", "Electrons between the atoms, as in an electride, count as an atom's unless the density has a maximum there."], "structure": {"cell": {"a": 4.651, "c": 11.435}, "sites": [["Sc", "1a", 0, 0, 0], ["Sc", "1b", 0, 0, 0.5], ["Sc", "2d", "1/3", "2/3", 0.1717], ["Mg", "2d", "1/3", "2/3", 0.666], ["Zn", "2c", 0, 0, 0.2501], ["Zn", "2d", "1/3", "2/3", 0.4187], ["Zn", "2d", "1/3", "2/3", 0.9176]], "relaxed_in": "r²SCAN", "starting_structure": "a calculated one from the Alexandria database"}, "values": {"mean_charges_e": {"Sc": 1.42, "Mg": 1.54, "Zn": -1.46}, "charges_of_unlike_sites_e": {"Sc1": 1.46, "Sc2": 1.4, "Sc3": 1.41, "Zn1": -1.52, "Zn2": -1.49, "Zn3": -1.37}, "mean_basin_volumes_Å3": {"Sc": 12.3, "Mg": 6.3, "Zn": 25.4}}, "ground_state": {"method": "r²SCAN", "program": "our DFT code", "energy_above_hull_meV_per_atom": 6, "magnetic_order": "none"}, "run_times": {"this_property": ["Our DFT code, r²SCAN single point with Bader charges (12 atoms, 540 k-points): 32 s on 4 vCPUs (AMD EPYC)."]}}